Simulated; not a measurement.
{"formula": "Ti4AlC3", "space_group": "P6_3/mmc", "property": "orbital make-up of the electronic states", "method": {"name": "r²SCAN, with Löwdin's projections of the states", "program": "our DFT code", "known_error": "In our tests on 61 crystals, our DFT code and VASP agreed within 0.05 eV on a centre and 1 point on a share nine times in ten, but another choice of orbitals often changes a share by 10 to 60% of itself, and typically moves a centre by 0.1 eV, or by 0.3 for an early metal's d and 0.7 for a metal's p."}, "notes": ["Our DFT code projects the states on free atoms' orbitals, made orthogonal by Löwdin's method, and our own script averages over energy, so counts and shares are approximate.", "A shell's centre is the mean energy of the middle 80% of its filled states, over all its element's atoms, and its marks are the means around their 10% and 90% points. Its count includes its share of the bonds, so a formally empty shell has one too.", "Energies are from the Fermi level, and states are counted down to −17 eV. A shell may have gaps between its marks, so its centre is a mean and needn't be a level. Weight in a distant band can pull a mark far out, and the centre too.", "Densities of states are of both spins, and are converged to about 5%, except beside narrow peaks and in dips. Those at the Fermi level are averaged over about 0.1 eV, so beside a steep edge they take in its tail.", "The rest of the states lies in shells that aren't named, such as most elements' outer s, or in no orbital, as between the atoms. Most metals' empty p shells aren't projected on, so their neighbours' counts and shares take in part of that weight."], "structure": {"cell": {"a": 3.073, "c": 23.57}, "sites": [["Ti", "4e", 0, 0, 0.153], ["Ti", "4f", "1/3", "2/3", 0.0509], ["Al", "2c", "1/3", "2/3", 0.25], ["C", "2a", 0, 0, 0], ["C", "4f", "1/3", "2/3", 0.6081]], "relaxed_in": "r²SCAN", "starting_structure": "a calculated one, made by putting other elements into a structure from the Materials Project or the Crystallography Open Database and relaxing it with the learned potential PET-OMat"}, "values": {"filled_shells": {"Ti 3d": {"electrons_per_atom": 2.8, "centre_eV": -2.76, "lower_mark_eV": null, "upper_mark_eV": -0.7}, "Al 3p": {"electrons_per_atom": 2.4, "centre_eV": -2.48, "lower_mark_eV": -6.2, "upper_mark_eV": -0.8}, "C 2p": {"electrons_per_atom": 3.3, "centre_eV": -3.28, "lower_mark_eV": -4.9, "upper_mark_eV": -1.9}}, "states_at_the_fermi_level_per_eV_per_atom": 0.23, "mean_states_per_eV_per_atom_in_ranges_from_the_fermi_level": {"−1.5 to 0 eV": 0.39, "−0.3 to 0 eV": 0.24, "0 to 0.3 eV": 0.27, "0 to 1.5 eV": 0.36}, "shares_at_the_fermi_level_percent": {"Ti 3d": 83, "Al 3p": 8, "C 2p": 4, "the rest": 5}, "states_at_the_fermi_level_per_eV_per_atom_of_its_element": {"Ti 3d": 0.39, "Al 3p": 0.14, "C 2p": 0.028}}, "ground_state": {"method": "r²SCAN", "program": "our DFT code", "energy_above_hull_meV_per_atom": 0, "magnetic_order": "none"}, "notes_on_the_results": {"notes": ["Part of Ti 3d lies far down, among the s bands, which pull its lower mark down to −7.4 eV, so that isn't given as a value.", "Within 1.5 eV of the Fermi level the density of states, per eV and atom and averaged over about 0.1 eV, is highest (0.80) at −1.05 eV. It stays above half of that from −1.33 to −0.88 eV. Within 1.5 eV of the Fermi level it is lowest (0.22) at −0.05 eV."]}, "run_times": {"this_property": ["Our DFT code, r²SCAN single point with density of states (16 atoms, 507 k-points, 1,875-point k-mesh for the density of states): 11 s on 16 vCPUs (AMD EPYC)."]}}